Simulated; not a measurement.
{"formula": "PuHfBr6", "space_group": "C2/m", "property": "relaxed structure and formation energy", "method": {"name": "r²SCAN+rVV10", "program": "dft", "known_error": "On compounds of Pa to Cm in our tests, with or without rVV10, it missed over 50 measured formation enthalpies by 0.07 to 0.08 eV per atom and 147 volumes by 2.2% on average."}, "notes": ["A learned potential took the relaxation's first steps, and DFT finished it. No distortion of lower symmetry was looked for, except any that an order of spins or orbitals brings, so the crystal may be unstable against one.", "The values with spin–orbit coupling rest on a further run, with no atom moved and the spins started along c. All the others leave it out. With Pa to Cm we haven't tested the coupling's effect on the formation energy against measurement, and it can differ much between functionals and between programs.", "The hull is built from a list of measured and predicted phases of these elements, in the same method. Most of those were relaxed by a learned potential and then loosely by DFT, which in a few left the potential's cell as it was.", "In our tests the cohesive energies of 22 transition metals missed by 0.4 eV per atom on average, and a compound carries its elements' errors in proportion.", "In our tests the cohesive energies of Th to Cm missed by up to 1 eV per atom.", "The density takes Pu's mass number as 244.", "A label such as Br1 counts that element's sites, in the structure's order.", "Our list of phases has no other structure of this formula, so none was compared.", "A partly filled 5f shell has several states in r²SCAN, and a calculation can end in one that is up to 0.1 eV per atom above the lowest, with another gap and another ranking of the magnetic orders.", "The moments on plutonium are the spins alone, without the orbital moment, which opposes the spin and is usually as large or larger. The real moments on plutonium, and their order, may be quite different, or they may vanish. With five 5f electrons plutonium's real moment is about 1 μB at most, and with six it is zero, so a larger spin here doesn't mean a larger real moment.", "Plutonium has no stable isotope, so this crystal is radioactive.", "Its gap is called direct or indirect in the zone of the magnetic cell, which is twice as large as the crystal's primitive cell and folds its bands. r²SCAN puts the filled 5f levels of plutonium too high and the empty ones too low, so the real gap may be much wider than r²SCAN's, as it was by 1.5 to 2 eV in our tests of three dioxides.", "Its two gaps alone don't show whether spin–orbit coupling has inverted the bands.", "r²SCAN+rVV10 can choose the wrong magnetic order, or give one to a crystal that really has none."], "caution": "Some of these results are doubtful; see the notes after them.", "values": {"formation_energy_eV_per_atom": -1.659, "energy_above_hull_meV_per_atom": 55, "cohesive_energy_eV_per_atom": 4.07, "band_gap_eV": 0.16, "gap_is_direct": true, "least_direct_gap_eV": 0.16, "density_g_per_cm3": 5.81, "volume_Å3_per_atom": 32.22, "magnetic_order": "antiferromagnetic", "kind_of_order_is_decided_in_this_method": false, "net_moment_μB_per_formula_unit": 0.0, "formation_energy_with_spin_orbit_eV_per_atom": -1.628, "band_gap_with_spin_orbit_eV": 0.25, "dimensions_of_bonding": 2, "is_polar": false, "nearest_neighbours_Å": {"Hf–Br": 2.61, "Pu–Br": 2.91}, "neighbours": {"Pu": "6 Br (4 at 2.91 and 2 at 2.95 Å) [PuBr₆ octahedron, angles 83 to 97°]", "Hf": "6 Br (2 at 2.61 and 4 at 2.65 Å) [HfBr₆ octahedron, angles 87 to 93°]", "Br1": "1 Hf at 2.61 Å and 1 Pu at 2.95 Å", "Br2": "1 Hf at 2.65 Å and 1 Pu at 2.91 Å"}, "shortest_distances_of_other_pairs_Å": {"Pu–Hf": 3.99}, "lowest_mixture_of_other_formulas": [{"formula": "PuBr3", "space_group": "C2/m", "share_of_atoms": 0.5, "formation_energy_eV_per_atom": -1.936, "structure_is_from": "the Materials Project"}, {"formula": "HfBr4", "space_group": "P2/c", "share_of_atoms": 0.417, "formation_energy_eV_per_atom": -1.57, "structure_is_by_analogy": true}, {"formula": "HfBr", "space_group": "R-3m", "share_of_atoms": 0.083, "formation_energy_eV_per_atom": -1.107, "structure_is_by_analogy": true}], "energy_above_that_mixture_meV_per_atom": 55}, "structure": {"cell": {"a": 6.902, "b": 11.626, "c": 6.781, "beta": 108.65}, "sites": [["Pu", "2a", 0, 0, 0], ["Hf", "2d", 0, 0.5, 0.5], ["Br", "4i", 0.2556, 0, 0.7253], ["Br", "8j", 0.2185, 0.3344, 0.7367]], "relaxed_in": "r²SCAN+rVV10", "before_relaxation": {"source": "a calculated one from the Alexandria database", "space_group": "C2/m", "cell": {"a": 6.938, "b": 13.007, "c": 6.89, "beta": 107.85}, "sites": [["Pu", "2a", 0, 0, 0], ["Hf", "2d", 0, 0.5, 0.5], ["Br", "4i", 0.2604, 0, 0.7306], ["Br", "8j", 0.2227, 0.3528, 0.7298]]}}, "notes_on_the_results": {"notes": ["Through its 6 Br, Pu shares edges with 2 Hf, and corners with 2 Hf. Through its 6 Br, Hf shares edges with 2 Pu, and corners with 2 Pu.", "The strongest bonds, judged by their lengths, form layers, and the shortest contact between those is Br–Br at 3.90 Å.", "The formation energy is relative to distorted δ-Pu (not its usual form, antiferromagnetic in r²SCAN+rVV10, unlike the real metal), hcp Hf and solid Br₂.", "The magnetic order is undecided, since the lowest states are too close to rank with confidence.", "A run with spin–orbit coupling can settle in several states, so it was started both afresh and from the saved density of a run without the coupling. The start from the density gives the values with the coupling, since it ended 36 meV per Pu atom below the fresh start, which had a gap of 0.26 eV. These starts can't rule out a still lower state. Each run that read the density was on the DFT code, and its time includes a repeat of the run that saved it."]}, "run_times": {"relaxation_and_ground_state": ["The learned potential PET-OMat, first guess at the structure, which DFT may not use (8 atoms): 10 s on 4 vCPUs (AMD EPYC).", "r²SCAN+rVV10 single point, 4 runs (8 atoms, spin-polarised): from 26 s (80 k-points, light settings) to 39 s (36 k-points) on 4 vCPUs (AMD EPYC), summing to 2.1 min.", "r²SCAN+rVV10 single point, 14 runs (spin-polarised, light settings): from 11 s (8 atoms, 90 k-points) to 99 s (16 atoms, 48 k-points) on 16 vCPUs, summing to 6.6 min.", "r²SCAN+rVV10 relaxation, 4 runs (spin-polarised): from 68 s (8 atoms, 360 k-points, 2 steps) to 4.3 min (8 atoms, 135 k-points, 11 steps) on 16 vCPUs, summing to 9.3 min.", "r²SCAN+rVV10 single point with band energies, 4 runs (16 atoms, spin-polarised): from 29 s (32 k-points, bands at 12 k-points) to 61 s (180 k-points, bands at 88 k-points) on 16 vCPUs (AMD EPYC), summing to 3.2 min.", "r²SCAN+rVV10+SOC single point with band energies, 4 runs (16 atoms, 32 k-points): from 9.8 min (bands at 12 k-points) to 49 min (with a search for the band edges over many further k-points) on 16 vCPUs, summing to 88 min.", "Together these used 29 vCPU-hours."]}}